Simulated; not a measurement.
{"material": "amorphous Al₀.₈Er₀.₂O₁.₀₉N₀.₂₇ on Si₃Ge", "family": "amorphous insulators on silicon, germanium and other cubic channels", "design": {"channel": "Si3Ge", "host": "Al", "guest": "Er", "share": 0.2, "nitrogen": 0.2}, "what": "one periodic stack of amorphous Al₀.₈Er₀.₂O₁.₀₉N₀.₂₇ and Si₃Ge(001), with two interfaces", "formula": "Al47Er12Ge24N19O76Si64", "method": "A stack is periodic, with two abrupt interfaces on Si₃Ge(001), and has no native oxide, interlayer, hydrogen or fixed charge. The insulator has just enough extra anions to take the electrons of the faces' cut bonds. The channel is an unstrained, ordered cell of eight atoms, and not a random alloy. The insulator was melted and quenched between the faces by the learned potential PET-MAD, with every mass set to 25 u, under restraints that keep the channel whole, its back bonds free of anions, the anions apart and the film unpolarised. Then r²SCAN relaxed it for up to about eight steps at one k-point, with the channel's inner planes held, and lined up the two sides by the potentials at their atoms. The insulator's edges are medians over 6 cells of the glass alone, which PET-MAD quenched and r²SCAN relaxed. They are from PBE0 with 1/ε∞ of exact exchange, in one snapshot of PET-MAD's zero-point and 300 K vibrations. The channel's edges are HSE06's at r²SCAN's lattice, with the valence edge raised as spin–orbit coupling raises r²SCAN's. The code is our DFT code, but for the channel's lattice and spin–orbit shift and the glass's ε∞, which are VASP's.", "check_against_measurements": {"summary": "This method failed its check, against internal photoemission from one group on 12 channels and photoemission from seven groups on silicon. Between channels, a change in the insulator's conduction edge over the channel's valence edge was 0.68 eV off (root mean square), where 0.5 was allowed and predicting no change gives 0.70. A change of insulator was 0.69 eV off for electrons, against 0.64, and 0.87 for holes, against 0.92. Without silica, both were about twice as far off as predicting no change. Against internal photoemission, the conduction edges of insulators other than silica lay 0.5 eV too low on silicon, on average, and 0.5 eV too high on germanium. Barriers for holes were 0.7 eV too high on average, and Al₂O₃'s and HfO₂'s on silicon 0.9 to 2.3 eV too high. Nine of the alloy channels weren't compared, SiGe among them. The channel's gap, which the barrier for electrons subtracts, is unchecked, as are the density, the permittivity and the bonds.", "properties": {}}, "known_limit": "Where our DFT code holds a lanthanide's 4f shell in the core, it uses pslibrary's PAW files with an added f projector. That projector was set by agreement with VASP, so a repeat in VASP isn't wholly independent.", "caveats": ["The potential feels no long-range field, and it sets where the ions near the interface end up, and so the interface's dipole. Melting eight pairs again in r²SCAN moved their mean barriers by up to 0.7 eV, and the standard errors leave that out.", "A stack has a gap if r²SCAN gives it over 0.3 eV at its one k-point. The others are averaged in, and the mean is unsound if they are the majority.", "The learned potential treated Er as Y. DFT has Er with its 4f shell in the core, so the edges leave out any 4f levels.", "By our own rule, a cell is partly crystallised if its cations' strongest Bragg peak is over half a perfect crystal's. Glassy ones have 0.15 to 0.4 of it, and some lie between.", "The hybrid's gaps of these glasses can miss those of real films by about 2 eV either way. Silica's is 9.9 eV against a measured 8.9 (Afanas'ev and Stesmans, 2000)."], "against_photoemission": "This very pair wasn't compared. In the check's Al₂O₃ on Si, the insulator's conduction edge over the channel's valence edge is 1.37 eV below the median of 4 series of measurements (whose values span 0.6 eV), and the barrier for holes is 1.87 eV above the median of 6 series of measurements (whose values span 1.0 eV). Nitrogen moves the valence edge, and this design may miss by another amount.", "this_stack": {"electron_barrier_ev": null, "hole_barrier_ev": null, "r2scan_gap_at_one_k_point_ev": 0.458}, "mean_of_all_stacks": {"electron_barrier_ev": null, "hole_barrier_ev": null, "percent_with_a_gap": 80.0}, "partly_crystallised": false, "strongest_bragg_peak_of_the_cations": 0.185, "mean_atom_of_the_channel_faces": {"bonds_to_insulator_anions": 1.938, "bonds_to_insulator_cations": 0.125, "bonds_along_the_face": 0.0, "share_with_under_four_bonds": 0.062}, "largest_force_left_ev_angstrom": 0.121, "quench_ps": 13.8, "structure_from_learned_potential": {"lattice_angstrom": [[10.99, 0.0, 0.0], [0.0, 10.99, 0.0], [0.0, 0.0, 31.375]], "sites_fractional": [["Si", 0.9771, 0.9846, 0.4422], ["Si", 0.2843, 0.2801, 0.4395], ["Si", 0.0051, 0.5281, 0.4457], ["Si", 0.2345, 0.7051, 0.4457], ["Si", 0.5332, 0.0421, 0.4461], ["Si", 0.7409, 0.2257, 0.4412], ["Si", 0.4826, 0.4847, 0.4371], ["Si", 0.7877, 0.7731, 0.4382], ["Ge", 0.1164, 0.3736, 0.4016], ["Si", 0.3911, 0.1362, 0.3969], ["Ge", 0.1329, 0.8715, 0.4036], ["Si", 0.3705, 0.6193, 0.3933], ["Ge", 0.6293, 0.3701, 0.3977], ["Si", 0.8765, 0.122, 0.3944], ["Ge", 0.6209, 0.876, 0.3992], ["Si", 0.8865, 0.6321, 0.3939], ["Si", 0.0004, 0.2492, 0.3522], ["Ge", 0.2563, 0.0026, 0.355], ["Si", 0.0088, 0.7574, 0.3514], ["Ge", 0.2415, 0.4947, 0.3508], ["Si", 0.5058, 0.2539, 0.3498], ["Ge", 0.7497, 0.9993, 0.3507], ["Si", 0.4979, 0.7487, 0.3519], ["Ge", 0.7528, 0.5025, 0.3524], ["Si", 0.1236, 0.1264, 0.3065], ["Si", 0.3764, 0.3736, 0.3065], ["Si", 0.1236, 0.6264, 0.3065], ["Si", 0.3764, 0.8736, 0.3065], ["Si", 0.6236, 0.1264, 0.3065], ["Si", 0.8764, 0.3736, 0.3065], ["Si", 0.6236, 0.6264, 0.3065], ["Si", 0.8764, 0.8736, 0.3065], ["Si", 0.9986, 0.0014, 0.2637], ["Si", 0.2514, 0.2486, 0.2637], ["Si", 0.9986, 0.5014, 0.2637], ["Si", 0.2514, 0.7486, 0.2637], ["Si", 0.4986, 0.0014, 0.2637], ["Si", 0.7514, 0.2486, 0.2637], ["Si", 0.4986, 0.5014, 0.2637], ["Si", 0.7514, 0.7486, 0.2637], ["Ge", 0.1236, 0.3736, 0.2199], ["Si", 0.3764, 0.1264, 0.2199], ["Ge", 0.1236, 0.8736, 0.2199], ["Si", 0.3764, 0.6264, 0.2199], ["Ge", 0.6236, 0.3736, 0.2199], ["Si", 0.8764, 0.1264, 0.2199], ["Ge", 0.6236, 0.8736, 0.2199], ["Si", 0.8764, 0.6264, 0.2199], ["Si", 0.9986, 0.2486, 0.1751], ["Ge", 0.2514, 0.0014, 0.1751], ["Si", 0.9986, 0.7486, 0.1751], ["Ge", 0.2514, 0.5014, 0.1751], ["Si", 0.4986, 0.2486, 0.1751], ["Ge", 0.7514, 0.0014, 0.1751], ["Si", 0.4986, 0.7486, 0.1751], ["Ge", 0.7514, 0.5014, 0.1751], ["Si", 0.1236, 0.1264, 0.1314], ["Si", 0.3764, 0.3736, 0.1314], ["Si", 0.1236, 0.6264, 0.1314], ["Si", 0.3764, 0.8736, 0.1314], ["Si", 0.6236, 0.1264, 0.1314], ["Si", 0.8764, 0.3736, 0.1314], ["Si", 0.6236, 0.6264, 0.1314], ["Si", 0.8764, 0.8736, 0.1314], ["Si", 0.9979, 0.0057, 0.0882], ["Si", 0.2582, 0.2435, 0.0907], ["Si", 0.0076, 0.492, 0.088], ["Si", 0.2526, 0.7482, 0.0867], ["Si", 0.4974, 0.0076, 0.0884], ["Si", 0.7584, 0.2428, 0.0855], ["Si", 0.4996, 0.5049, 0.0865], ["Si", 0.749, 0.7476, 0.0891], ["Ge", 0.1383, 0.3585, 0.0448], ["Si", 0.3741, 0.1295, 0.0426], ["Ge", 0.1267, 0.8832, 0.0463], ["Si", 0.3882, 0.6399, 0.04], ["Ge", 0.621, 0.3652, 0.0436], ["Si", 0.894, 0.1286, 0.0373], ["Ge", 0.6231, 0.8802, 0.0467], ["Si", 0.8847, 0.6261, 0.0482], ["Si", 0.0545, 0.2193, 0.9925], ["Ge", 0.2525, 0.9995, 0.9952], ["Si", 0.9922, 0.7649, 0.006], ["Ge", 0.2769, 0.4854, 0.0001], ["Si", 0.4858, 0.259, 0.9961], ["Ge", 0.7821, 0.9646, 0.0007], ["Si", 0.4791, 0.8053, 0.9963], ["Ge", 0.7637, 0.4932, 0.0064], ["N", 0.8879, 0.7174, 0.5558], ["Al", 0.5044, 0.8385, 0.7084], ["Al", 0.9033, 0.0597, 0.7158], ["N", 0.5928, 0.8484, 0.8744], ["Al", 0.7893, 0.2851, 0.7756], ["O", 0.5402, 0.5688, 0.4738], ["O", 0.0127, 0.4568, 0.6722], ["Al", 0.0899, 0.4138, 0.9245], ["O", 0.7106, 0.5186, 0.5525], ["Er", 0.836, 0.1276, 0.5237], ["O", 0.5743, 0.7612, 0.9581], ["Al", 0.6275, 0.9866, 0.8445], ["Er", 0.4156, 0.5752, 0.6643], ["Al", 0.2047, 0.8798, 0.853], ["Er", 0.4149, 0.7888, 0.9033], ["Al", 0.4184, 0.3442, 0.5621], ["Al", 0.8219, 0.5934, 0.5217], ["O", 0.5169, 0.3032, 0.6067], ["N", 0.7849, 0.1329, 0.7477], ["Al", 0.8252, 0.8337, 0.5186], ["O", 0.2103, 0.0152, 0.8793], ["O", 0.0519, 0.0649, 0.7473], ["Al", 0.7811, 0.1505, 0.6332], ["O", 0.2053, 0.7598, 0.8917], ["O", 0.1401, 0.4301, 0.7554], ["Al", 0.1013, 0.2224, 0.7528], ["Al", 0.6157, 0.5639, 0.8798], ["N", 0.2353, 0.5105, 0.9429], ["O", 0.7491, 0.7148, 0.7767], ["Al", 0.7717, 0.3673, 0.9136], ["O", 0.6358, 0.926, 0.7238], ["Al", 0.2499, 0.2535, 0.6654], ["O", 0.2863, 0.6788, 0.6277], ["O", 0.7298, 0.1959, 0.579], ["O", 0.3638, 0.2484, 0.8003], ["O", 0.0074, 0.9942, 0.5768], ["Al", 0.9832, 0.3022, 0.6624], ["Al", 0.1306, 0.1441, 0.5126], ["O", 0.6261, 0.1234, 0.6439], ["O", 0.5632, 0.6925, 0.695], ["Al", 0.0255, 0.672, 0.5835], ["O", 0.6408, 0.4057, 0.8832], ["Al", 0.9769, 0.7874, 0.7026], ["O", 0.2703, 0.5659, 0.8163], ["O", 0.2657, 0.3756, 0.5693], ["Al", 0.8592, 0.5965, 0.7735], ["Al", 0.9028, 0.5699, 0.8722], ["O", 0.4103, 0.3775, 0.9738], ["Er", 0.5349, 0.2624, 0.841], ["Er", 0.9118, 0.0406, 0.8123], ["Al", 0.367, 0.9972, 0.6321], ["Al", 0.5475, 0.3433, 0.7358], ["O", 0.3, 0.0102, 0.7648], ["O", 0.0105, 0.3388, 0.9657], ["O", 0.4611, 0.2014, 0.5393], ["O", 0.6639, 0.8169, 0.6213], ["O", 0.8885, 0.405, 0.8765], ["N", 0.7627, 0.6689, 0.8854], ["O", 0.8058, 0.7699, 0.6844], ["Al", 0.368, 0.1568, 0.7549], ["O", 0.0804, 0.5173, 0.579], ["O", 0.542, 0.7479, 0.5473], ["O", 0.447, 0.8085, 0.7596], ["Al", 0.1526, 0.9209, 0.5693], ["O", 0.4748, 0.587, 0.9081], ["N", 0.6534, 0.1172, 0.465], ["O", 0.5868, 0.6242, 0.8283], ["O", 0.6238, 0.115, 0.8779], ["Al", 0.5162, 0.226, 0.6652], ["Al", 0.7569, 0.8267, 0.7353], ["N", 0.1095, 0.2385, 0.6319], ["Er", 0.6953, 0.4138, 0.6174], ["Er", 0.5094, 0.7593, 0.4788], ["O", 0.4482, 0.5022, 0.5536], ["O", 0.2848, 0.616, 0.7258], ["Al", 0.2778, 0.4546, 0.7275], ["O", 0.8408, 0.2263, 0.824], ["Al", 0.9376, 0.5956, 0.6673], ["O", 0.7398, 0.713, 0.4868], ["O", 0.0448, 0.242, 0.5451], ["O", 0.7658, 0.9134, 0.824], ["N", 0.1438, 0.1141, 0.965], ["O", 0.2335, 0.0296, 0.5369], ["O", 0.0733, 0.2476, 0.806], ["Al", 0.697, 0.7552, 0.8352], ["O", 0.7808, 0.2278, 0.9368], ["Er", 0.2673, 0.5969, 0.5563], ["O", 0.7927, 0.5665, 0.6477], ["O", 0.3561, 0.8492, 0.8368], ["O", 0.0162, 0.063, 0.4854], ["O", 0.9227, 0.5194, 0.4881], ["O", 0.5832, 0.3753, 0.6813], ["Al", 0.3881, 0.4558, 0.9205], ["O", 0.3, 0.4045, 0.6741], ["N", 0.968, 0.6278, 0.7285], ["N", 0.7448, 0.9436, 0.5515], ["O", 0.314, 0.7182, 0.4903], ["Al", 0.0616, 0.07, 0.6251], ["N", 0.5057, 0.1824, 0.7234], ["O", 0.8249, 0.2754, 0.4795], ["O", 0.0813, 0.7026, 0.9729], ["O", 0.8568, 0.4344, 0.7616], ["Al", 0.3971, 0.052, 0.5325], ["N", 0.1215, 0.2955, 0.8869], ["Er", 0.4356, 0.6223, 0.7843], ["O", 0.835, 0.2967, 0.6451], ["O", 0.6366, 0.3359, 0.782], ["N", 0.1991, 0.9545, 0.6261], ["Al", 0.1133, 0.3484, 0.5797], ["O", 0.9803, 0.1049, 0.8737], ["O", 0.1458, 0.763, 0.5609], ["Al", 0.9744, 0.2657, 0.8553], ["Al", 0.158, 0.9424, 0.7536], ["Al", 0.9953, 0.4445, 0.7297], ["Al", 0.5681, 0.1519, 0.5849], ["O", 0.5743, 0.5875, 0.6198], ["Al", 0.6, 0.8825, 0.5749], ["Al", 0.4185, 0.9306, 0.7943], ["O", 0.035, 0.5598, 0.9037], ["Er", 0.2353, 0.3647, 0.8322], ["Al", 0.5735, 0.5963, 0.5625], ["N", 0.5383, 0.0449, 0.7993], ["N", 0.021, 0.7316, 0.6432], ["Al", 0.6891, 0.8099, 0.9203], ["Er", 0.1333, 0.6553, 0.7794], ["O", 0.3908, 0.3597, 0.8772], ["N", 0.9094, 0.0537, 0.6558], ["O", 0.136, 0.8365, 0.7106], ["O", 0.778, 0.4867, 0.9525], ["O", 0.2397, 0.2179, 0.7229], ["O", 0.4301, 0.4466, 0.7475], ["Al", 0.1223, 0.1273, 0.9027], ["O", 0.3798, 0.3879, 0.4561], ["N", 0.3677, 0.888, 0.9711], ["O", 0.5464, 0.1703, 0.9622], ["N", 0.8791, 0.8789, 0.4639], ["O", 0.9533, 0.6075, 0.819], ["Er", 0.8546, 0.8706, 0.6118], ["O", 0.7197, 0.9676, 0.9459], ["O", 0.3691, 0.157, 0.6486], ["O", 0.9022, 0.9012, 0.7374], ["O", 0.8781, 0.8387, 0.9843], ["Al", 0.6235, 0.0777, 0.7483], ["Al", 0.1461, 0.6532, 0.9263], ["Al", 0.6703, 0.1209, 0.9307], ["N", 0.4757, 0.9993, 0.5832], ["Al", 0.6783, 0.6855, 0.6536], ["O", 0.1265, 0.6098, 0.4603], ["O", 0.2406, 0.2129, 0.4824], ["O", 0.1227, 0.8608, 0.8022], ["Al", 0.1907, 0.7962, 0.6525], ["O", 0.9883, 0.276, 0.718], ["O", 0.4565, 0.9741, 0.4866], ["O", 0.4008, 0.8935, 0.6726]]}, "structure_after_r2scan": {"lattice_angstrom": [[10.99, 0.0, 0.0], [0.0, 10.99, 0.0], [0.0, 0.0, 31.375]], "sites_fractional": [["Si", 0.9685, 0.982, 0.4409], ["Si", 0.2781, 0.2766, 0.4383], ["Si", 0.9986, 0.5295, 0.4434], ["Si", 0.2278, 0.7057, 0.4435], ["Si", 0.5293, 0.0372, 0.4447], ["Si", 0.7353, 0.2241, 0.4392], ["Si", 0.4727, 0.4845, 0.4356], ["Si", 0.7783, 0.7701, 0.4364], ["Ge", 0.1092, 0.3707, 0.4016], ["Si", 0.388, 0.1349, 0.3965], ["Ge", 0.1275, 0.8721, 0.4036], ["Si", 0.364, 0.619, 0.3918], ["Ge", 0.6236, 0.3715, 0.3981], ["Si", 0.8717, 0.1212, 0.3935], ["Ge", 0.6136, 0.8721, 0.3987], ["Si", 0.8806, 0.6321, 0.3925], ["Si", 0.9971, 0.2463, 0.3512], ["Ge", 0.254, 0.0016, 0.3544], ["Si", 0.0066, 0.7563, 0.351], ["Ge", 0.2368, 0.4911, 0.3503], ["Si", 0.504, 0.2528, 0.3496], ["Ge", 0.7461, 0.9962, 0.3504], ["Si", 0.4943, 0.7459, 0.3509], ["Ge", 0.7495, 0.5002, 0.3516], ["Si", 0.1236, 0.1264, 0.3065], ["Si", 0.3764, 0.3736, 0.3065], ["Si", 0.1236, 0.6264, 0.3065], ["Si", 0.3764, 0.8736, 0.3065], ["Si", 0.6236, 0.1264, 0.3065], ["Si", 0.8764, 0.3736, 0.3065], ["Si", 0.6236, 0.6264, 0.3065], ["Si", 0.8764, 0.8736, 0.3065], ["Si", 0.9986, 0.0014, 0.2637], ["Si", 0.2514, 0.2486, 0.2637], ["Si", 0.9986, 0.5014, 0.2637], ["Si", 0.2514, 0.7486, 0.2637], ["Si", 0.4986, 0.0014, 0.2637], ["Si", 0.7514, 0.2486, 0.2637], ["Si", 0.4986, 0.5014, 0.2637], ["Si", 0.7514, 0.7486, 0.2637], ["Ge", 0.1236, 0.3736, 0.2199], ["Si", 0.3764, 0.1264, 0.2199], ["Ge", 0.1236, 0.8736, 0.2199], ["Si", 0.3764, 0.6264, 0.2199], ["Ge", 0.6236, 0.3736, 0.2199], ["Si", 0.8764, 0.1264, 0.2199], ["Ge", 0.6236, 0.8736, 0.2199], ["Si", 0.8764, 0.6264, 0.2199], ["Si", 0.9986, 0.2486, 0.1751], ["Ge", 0.2514, 0.0014, 0.1751], ["Si", 0.9986, 0.7486, 0.1751], ["Ge", 0.2514, 0.5014, 0.1751], ["Si", 0.4986, 0.2486, 0.1751], ["Ge", 0.7514, 0.0014, 0.1751], ["Si", 0.4986, 0.7486, 0.1751], ["Ge", 0.7514, 0.5014, 0.1751], ["Si", 0.1236, 0.1264, 0.1314], ["Si", 0.3764, 0.3736, 0.1314], ["Si", 0.1236, 0.6264, 0.1314], ["Si", 0.3764, 0.8736, 0.1314], ["Si", 0.6236, 0.1264, 0.1314], ["Si", 0.8764, 0.3736, 0.1314], ["Si", 0.6236, 0.6264, 0.1314], ["Si", 0.8764, 0.8736, 0.1314], ["Si", 0.9973, 0.0059, 0.0878], ["Si", 0.2562, 0.2454, 0.0901], ["Si", 0.0054, 0.493, 0.0876], ["Si", 0.2512, 0.7491, 0.0866], ["Si", 0.4972, 0.0078, 0.0877], ["Si", 0.7566, 0.2439, 0.0853], ["Si", 0.4984, 0.5054, 0.0861], ["Si", 0.7472, 0.748, 0.0884], ["Ge", 0.1334, 0.3585, 0.0436], ["Si", 0.3709, 0.1294, 0.042], ["Ge", 0.1255, 0.8838, 0.0455], ["Si", 0.3842, 0.6402, 0.0386], ["Ge", 0.6173, 0.3646, 0.0429], ["Si", 0.8903, 0.1289, 0.0366], ["Ge", 0.6194, 0.8787, 0.0448], ["Si", 0.883, 0.6269, 0.0468], ["Si", 0.0482, 0.2197, 0.9914], ["Ge", 0.2478, 0.0022, 0.994], ["Si", 0.9888, 0.7672, 0.0053], ["Ge", 0.2696, 0.4863, 0.9993], ["Si", 0.4805, 0.2602, 0.9955], ["Ge", 0.7777, 0.966, 0.9992], ["Si", 0.4721, 0.8059, 0.9948], ["Ge", 0.7604, 0.4916, 0.0054], ["N", 0.8758, 0.7141, 0.5541], ["Al", 0.4902, 0.8384, 0.7072], ["Al", 0.8873, 0.0604, 0.7143], ["N", 0.5801, 0.849, 0.8726], ["Al", 0.7735, 0.2869, 0.774], ["O", 0.5282, 0.5697, 0.4726], ["O", 0.9923, 0.4569, 0.6703], ["Al", 0.0803, 0.4131, 0.9232], ["O", 0.6979, 0.5167, 0.5518], ["Er", 0.813, 0.1191, 0.5193], ["O", 0.5637, 0.7614, 0.9557], ["Al", 0.6118, 0.9887, 0.8432], ["Er", 0.4042, 0.5732, 0.6646], ["Al", 0.1946, 0.8752, 0.8515], ["Er", 0.405, 0.7884, 0.9027], ["Al", 0.4055, 0.3442, 0.5609], ["Al", 0.8101, 0.5893, 0.5199], ["O", 0.5056, 0.3042, 0.6046], ["N", 0.7691, 0.1345, 0.7462], ["Al", 0.8141, 0.8288, 0.5165], ["O", 0.1958, 0.0141, 0.8755], ["O", 0.035, 0.0645, 0.7481], ["Al", 0.7678, 0.1491, 0.6298], ["O", 0.1983, 0.7579, 0.8907], ["O", 0.1247, 0.4337, 0.7529], ["Al", 0.0861, 0.222, 0.7516], ["Al", 0.6031, 0.5655, 0.8778], ["N", 0.2255, 0.5085, 0.9419], ["O", 0.7365, 0.7162, 0.7755], ["Al", 0.7595, 0.3682, 0.9118], ["O", 0.6213, 0.9263, 0.7224], ["Al", 0.2361, 0.2539, 0.6649], ["O", 0.2739, 0.6746, 0.6278], ["O", 0.7155, 0.1872, 0.5754], ["O", 0.3515, 0.2527, 0.7985], ["O", 0.994, 0.988, 0.5756], ["Al", 0.9672, 0.3012, 0.6607], ["Al", 0.1192, 0.1411, 0.511], ["O", 0.6127, 0.1264, 0.642], ["O", 0.5475, 0.6926, 0.693], ["Al", 0.0121, 0.6692, 0.5823], ["O", 0.6286, 0.4068, 0.8807], ["Al", 0.9614, 0.7884, 0.7009], ["O", 0.2531, 0.5634, 0.8139], ["O", 0.2546, 0.3782, 0.5709], ["Al", 0.8458, 0.5972, 0.7722], ["Al", 0.8918, 0.5712, 0.8709], ["O", 0.4043, 0.3771, 0.972], ["Er", 0.5205, 0.2648, 0.8401], ["Er", 0.8947, 0.0465, 0.8109], ["Al", 0.3534, 0.9974, 0.6305], ["Al", 0.531, 0.3454, 0.7349], ["O", 0.2853, 0.009, 0.7636], ["O", 0.001, 0.337, 0.9639], ["O", 0.4451, 0.2008, 0.538], ["O", 0.6519, 0.8156, 0.6194], ["O", 0.8772, 0.4063, 0.8749], ["N", 0.7506, 0.6706, 0.8827], ["O", 0.7908, 0.7674, 0.6832], ["Al", 0.3539, 0.1562, 0.7544], ["O", 0.0682, 0.5151, 0.5782], ["O", 0.5282, 0.7457, 0.5458], ["O", 0.433, 0.8071, 0.7582], ["Al", 0.1399, 0.9169, 0.5676], ["O", 0.4623, 0.5888, 0.9061], ["N", 0.6505, 0.1129, 0.4632], ["O", 0.5712, 0.626, 0.8263], ["O", 0.6082, 0.1175, 0.8763], ["Al", 0.5022, 0.2266, 0.664], ["Al", 0.7423, 0.8273, 0.7338], ["N", 0.096, 0.2369, 0.6311], ["Er", 0.6785, 0.4148, 0.6169], ["Er", 0.4962, 0.7579, 0.4785], ["O", 0.4335, 0.5015, 0.5512], ["O", 0.2682, 0.6212, 0.7251], ["Al", 0.2637, 0.4602, 0.7271], ["O", 0.8293, 0.2297, 0.8218], ["Al", 0.9189, 0.5971, 0.6663], ["O", 0.7292, 0.7095, 0.4847], ["O", 0.0395, 0.2404, 0.544], ["O", 0.7511, 0.9192, 0.8219], ["N", 0.1359, 0.114, 0.963], ["O", 0.2211, 0.0247, 0.5348], ["O", 0.0618, 0.2543, 0.8043], ["Al", 0.683, 0.7573, 0.8335], ["O", 0.7709, 0.2275, 0.9337], ["Er", 0.2547, 0.5925, 0.5604], ["O", 0.7749, 0.566, 0.646], ["O", 0.3462, 0.8446, 0.8354], ["O", 0.0032, 0.061, 0.4844], ["O", 0.9144, 0.5203, 0.4857], ["O", 0.5668, 0.3777, 0.6798], ["Al", 0.3783, 0.4557, 0.9194], ["O", 0.2863, 0.4054, 0.6741], ["N", 0.954, 0.6283, 0.727], ["N", 0.7314, 0.9369, 0.5492], ["O", 0.3047, 0.7243, 0.4879], ["Al", 0.0478, 0.0673, 0.6233], ["N", 0.4903, 0.1841, 0.722], ["O", 0.8152, 0.2733, 0.4787], ["O", 0.0771, 0.7057, 0.9715], ["O", 0.8407, 0.4355, 0.7592], ["Al", 0.3843, 0.0506, 0.5304], ["N", 0.1112, 0.2953, 0.885], ["Er", 0.4175, 0.6259, 0.7847], ["O", 0.8214, 0.2968, 0.6404], ["O", 0.6202, 0.3345, 0.7812], ["N", 0.1862, 0.952, 0.6242], ["Al", 0.1023, 0.3456, 0.5794], ["O", 0.968, 0.1068, 0.871], ["O", 0.1351, 0.7579, 0.5604], ["Al", 0.9633, 0.2682, 0.8537], ["Al", 0.1427, 0.9413, 0.7529], ["Al", 0.9797, 0.4452, 0.7277], ["Al", 0.5532, 0.1513, 0.5836], ["O", 0.5563, 0.5857, 0.6184], ["Al", 0.5862, 0.8799, 0.5732], ["Al", 0.4039, 0.929, 0.7929], ["O", 0.0247, 0.5605, 0.9025], ["Er", 0.2233, 0.3654, 0.831], ["Al", 0.559, 0.5939, 0.5608], ["N", 0.5221, 0.045, 0.7976], ["N", 0.0056, 0.7309, 0.6415], ["Al", 0.6777, 0.8113, 0.9183], ["Er", 0.1181, 0.6531, 0.777], ["O", 0.3785, 0.3629, 0.8748], ["N", 0.8952, 0.053, 0.6538], ["O", 0.1189, 0.84, 0.7085], ["O", 0.7659, 0.4864, 0.951], ["O", 0.2241, 0.2148, 0.7218], ["O", 0.4182, 0.4552, 0.7457], ["Al", 0.1106, 0.1263, 0.9007], ["O", 0.3704, 0.3867, 0.4545], ["N", 0.3611, 0.8889, 0.9691], ["O", 0.5388, 0.1702, 0.9613], ["N", 0.8683, 0.8769, 0.4619], ["O", 0.942, 0.6059, 0.8172], ["Er", 0.8411, 0.8677, 0.6086], ["O", 0.7123, 0.9674, 0.9438], ["O", 0.3553, 0.1585, 0.6466], ["O", 0.8864, 0.9024, 0.7352], ["O", 0.8779, 0.8443, 0.9826], ["Al", 0.608, 0.0787, 0.747], ["Al", 0.1377, 0.6517, 0.9253], ["Al", 0.6599, 0.1206, 0.9291], ["N", 0.4627, 0.998, 0.5814], ["Al", 0.6623, 0.6852, 0.652], ["O", 0.121, 0.6085, 0.4575], ["O", 0.2317, 0.207, 0.4805], ["O", 0.114, 0.8523, 0.8001], ["Al", 0.1748, 0.7944, 0.651], ["O", 0.9738, 0.2753, 0.7163], ["O", 0.4508, 0.9733, 0.4854], ["O", 0.3908, 0.897, 0.6711]]}, "definitions": "The barrier for holes is the channel's valence edge less the insulator's, and that for electrons is the insulator's conduction edge less the channel's. By our own rule, the glass's valence edge passes over one filled level for every 20 anions, which in oxides usually puts it 0.2 to 0.7 eV under the highest, and with nitrogen can put it further. Its conduction edge passes over up to as many empty levels that are spread over fewer than ten atoms.", "notes_on_the_results": {"why_null": "On silicon, melts by this potential put the conduction edges of Al₂O₃, AlN and ZrO₂ 0.9 to 1.7 eV below those from internal photoemission. Si₃Ge wasn't compared, but its faces are mostly silicon, so its barriers are left null too where the cations are mostly Al or mostly Zr."}, "run_times": ["r²SCAN and HSE06 on the channel's crystal in our DFT code (8 atoms): 120 s on 16 vCPUs (Intel Xeon).", "melt, quench and vibrations of the glass with PET-MAD, 6 runs (118 atoms): 1,490 to 2,742 s each on 4 vCPUs (AMD EPYC, Intel Xeon).", "r²SCAN relaxation of the glass in our DFT code, 6 runs (118 atoms): 100 to 1,030 s each on 16 vCPUs (AMD EPYC, Intel Xeon).", "levels of the glass in our DFT code, once with HSE06 and twice with dielectric-dependent PBE0, 6 runs (118 atoms): 161 to 964 s each on 16 vCPUs (AMD EPYC, Intel Xeon).", "melt and quench of the insulator on the channel with PET-MAD, 10 runs (242 atoms): 845 to 1,918 s each on 16 vCPUs (AMD EPYC, Intel Xeon).", "r²SCAN relaxation of the stack in our DFT code, 10 runs (242 atoms): 141 to 527 s each on 16 vCPUs (AMD EPYC, Intel Xeon)."]}